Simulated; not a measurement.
{"material": "Ag₉In₄ with Ga on 8 of 16 In sites", "family": "alloyed compounds of solder joints and wire bonds", "design": {"compound": "Ag9In4", "pad_additive": "none", "pad_percent": 50, "solder_additive": "Ga", "solder_percent": 50}, "formula": "Ag9In2Ga2", "started_from": "a measured structure of the plain compound (Brandon et al., Acta Crystallographica B, 1977; Crystallography Open Database 2105384)", "space_group_of_that_start": "P-43m", "method": "r²SCAN, at 0 K, with the cell and atoms relaxed and without spin–orbit coupling", "check_against_measurements": {"summary": "For plain compounds the change of volume passed its check against diffraction, where differences between two missed by 1.6 percentage points (root mean square, 106 crystals), or 2.1 for those of Fe and Co (19). So did an additive's effect on it in alloys without Fe or Co, missing by 0.8 in 10 series. The heat was compared with calorimetry on 52 crystals, and on 11 additions, whose effects it missed by 3.7 kJ for each mole of atoms, against a bar of 2.5, and the energy above rivals is unchecked.", "properties": {"change of volume": {"bar": "missed, with an error in an additive's effect of 1.01 percentage points in alloys with Fe or Co, the only ones that missed, against a bar of 1 and 1.7 for predicting no change", "least_change_taken_as_resolved": "2.2 percentage points"}, "heat of reaction": {"bar": "missed, with an error in a change of 11 kJ for each mole of atoms, against a bar of 8 and 27 for predicting no change", "least_change_taken_as_resolved": "11.1 kJ/mol of atoms"}}}, "warnings": "The compound is in the lowest of the ordered structures that were tried, which isn't always the one that is known, and it may form only when hot or under pressure. Most measured compounds of Cu, Ni, Fe and Co give out more heat than is calculated, so a positive heat needn't mean that one doesn't form. The rivals are the elements and a list of binary compounds, calculated in the same way, with no solid solutions or ternary compounds. Phonons aren't tested.", "volume_change_on_forming_from_the_solid_elements_percent": -5.5, "heat_of_formation_kJ_per_mole_of_atoms": -2.02, "energy_above_its_rivals_kJ_per_mole_of_atoms": 1.17, "rivals_lowest_mixture_by_shares_of_the_atoms": {"Ag": 0.038, "Ag2Ga": 0.462, "Ag9In4": 0.5}, "largest_move_of_an_atom_on_relaxing_angstrom": 0.48, "largest_strain_of_the_cells_shape_percent": 0.9, "passes_the_test_of_stability": true, "test_of_stability": "On relaxing, no atom moves by over 0.6 Å and the cell's shape strains by at most 12%. The crystal also lies at most 5 kJ for each mole of atoms above its rivals, or, if the compound without additives already lies above its own rivals, at most 5 kJ more than that.", "volume_cubic_angstrom_per_atom": 17.921, "density_g_per_cm3": 9.55, "structure_before_relaxing": {"cell_angstrom": [[9.8009, 0.0, 0.0], [0.0, 9.8009, 0.0], [0.0, 0.0, 9.8009]], "symbols": ["Ag", "Ag", "Ag", "Ag", "Ag", "Ag", "Ag", "Ag", "Ag", "Ag", "Ag", "Ag", "Ag", "Ag", "Ag", "Ag", "Ag", "Ag", "Ag", "Ag", "Ag", "Ag", "Ag", "Ag", "Ag", "Ag", "Ag", "Ag", "Ag", "Ag", "Ag", "Ag", "Ag", "Ag", "Ag", "Ag", "Ga", "Ga", "Ga", "Ga", "Ga", "Ga", "In", "In", "Ga", "In", "In", "In", "Ga", "In", "In", "In"], "fractional_positions": [[0.105, 0.105, 0.105], [0.105, 0.895, 0.895], [0.895, 0.895, 0.105], [0.895, 0.105, 0.895], [0.338, 0.338, 0.338], [0.338, 0.662, 0.662], [0.662, 0.662, 0.338], [0.662, 0.338, 0.662], [0.818, 0.818, 0.818], [0.818, 0.182, 0.182], [0.182, 0.182, 0.818], [0.182, 0.818, 0.182], [0.354, 0.0, 0.0], [0.0, 0.646, 0.0], [0.646, 0.0, 0.0], [0.0, 0.354, 0.0], [0.0, 0.0, 0.646], [0.0, 0.0, 0.354], [0.145, 0.5, 0.5], [0.5, 0.855, 0.5], [0.855, 0.5, 0.5], [0.5, 0.145, 0.5], [0.5, 0.5, 0.855], [0.5, 0.5, 0.145], [0.18, 0.18, 0.534], [0.18, 0.82, 0.466], [0.82, 0.82, 0.534], [0.82, 0.18, 0.466], [0.534, 0.18, 0.18], [0.466, 0.18, 0.82], [0.534, 0.82, 0.82], [0.466, 0.82, 0.18], [0.18, 0.534, 0.18], [0.82, 0.466, 0.18], [0.82, 0.534, 0.82], [0.18, 0.466, 0.82], [0.622, 0.622, 0.622], [0.622, 0.378, 0.378], [0.378, 0.378, 0.622], [0.378, 0.622, 0.378], [0.308, 0.308, 0.03], [0.308, 0.692, 0.97], [0.692, 0.692, 0.03], [0.692, 0.308, 0.97], [0.03, 0.308, 0.308], [0.97, 0.308, 0.692], [0.03, 0.692, 0.692], [0.97, 0.692, 0.308], [0.308, 0.03, 0.308], [0.692, 0.97, 0.308], [0.692, 0.03, 0.692], [0.308, 0.97, 0.692]]}, "structure_after_relaxing": {"cell_angstrom": [[9.779, -0.0375, -0.0294], [-0.0375, 9.7681, -0.0612], [-0.0293, -0.0612, 9.7563]], "symbols": ["Ag", "Ag", "Ag", "Ag", "Ag", "Ag", "Ag", "Ag", "Ag", "Ag", "Ag", "Ag", "Ag", "Ag", "Ag", "Ag", "Ag", "Ag", "Ag", "Ag", "Ag", "Ag", "Ag", "Ag", "Ag", "Ag", "Ag", "Ag", "Ag", "Ag", "Ag", "Ag", "Ag", "Ag", "Ag", "Ag", "Ga", "Ga", "Ga", "Ga", "Ga", "Ga", "In", "In", "Ga", "In", "In", "In", "Ga", "In", "In", "In"], "fractional_positions": [[0.12906, 0.12318, 0.12703], [0.11362, 0.89534, 0.89288], [0.90242, 0.89746, 0.10771], [0.90091, 0.10955, 0.90027], [0.30787, 0.3109, 0.30986], [0.32618, 0.66766, 0.66938], [0.66441, 0.66495, 0.33239], [0.66193, 0.33246, 0.66446], [0.82983, 0.83279, 0.82986], [0.83538, 0.17116, 0.17606], [0.17382, 0.17689, 0.83534], [0.1766, 0.83251, 0.16754], [0.36497, 0.00258, 0.00204], [-0.00018, 0.64291, -0.00495], [0.64654, 0.00013, 0.00091], [0.00548, 0.36121, 0.014], [-0.00299, 0.002, 0.64424], [0.00665, 0.00128, 0.3623], [0.1478, 0.49577, 0.48864], [0.49734, 0.84882, 0.49755], [0.84984, 0.49917, 0.49997], [0.48895, 0.14807, 0.49547], [0.4939, 0.50527, 0.85491], [0.50039, 0.48749, 0.14884], [0.18247, 0.19302, 0.5341], [0.19841, 0.8066, 0.45429], [0.80445, 0.80643, 0.53951], [0.81486, 0.19402, 0.4645], [0.53521, 0.18669, 0.19225], [0.45883, 0.19892, 0.8121], [0.53534, 0.80571, 0.81181], [0.45853, 0.79895, 0.18561], [0.20473, 0.5391, 0.1713], [0.80727, 0.4553, 0.20157], [0.7987, 0.54519, 0.80261], [0.19706, 0.46965, 0.82913], [0.6012, 0.6077, 0.60663], [0.60015, 0.3856, 0.39204], [0.38137, 0.38903, 0.60636], [0.38855, 0.59812, 0.38714], [0.32022, 0.31115, 0.02947], [0.3111, 0.70084, 0.95833], [0.69182, 0.68639, 0.03896], [0.69107, 0.31352, 0.96403], [0.02735, 0.31526, 0.31505], [0.96439, 0.31965, 0.69799], [0.03464, 0.68723, 0.68379], [0.96718, 0.68496, 0.30709], [0.32038, 0.02345, 0.31283], [0.68946, 0.9619, 0.31082], [0.68422, 0.03788, 0.68947], [0.31038, 0.96818, 0.68457]]}, "additives_sites": "One ordered arrangement, the lowest that the learned potential PET-MAD found on relaxing candidates. It also gave the starting volume.", "unused_percentage": "Where the design's additive is \"none\", nothing is added, and the percentage beside it has no effect.", "run_times": ["search of arrangements with the learned potential PET-MAD (52 atoms): 294 s on 16 vCPUs (AMD EPYC).", "r²SCAN relaxation of the cell (52 atoms): 3,852 s on 16 vCPUs (Intel Xeon).", "r²SCAN relaxation of the cell (52 atoms): 2,893 s on 60 vCPUs (AMD EPYC).", "r²SCAN bands in the DFT code (52 atoms): 216 s on 60 vCPUs (AMD EPYC)."]}